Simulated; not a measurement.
{"formula": "Ti4GaGe7", "space_group": "I-4m2", "property": "orbital make-up of the electronic states", "method": {"name": "r²SCAN, with Löwdin's projections of the states", "program": "our DFT code", "known_error": "In our tests on 61 crystals, our DFT code and VASP agreed within 0.05 eV on a centre and 1 point on a share nine times in ten, but another choice of orbitals often changes a share by 10 to 60% of itself, and typically moves a centre by 0.1 eV, or by 0.3 for an early metal's d and 0.7 for a metal's p."}, "notes": ["Our DFT code projects the states on free atoms' orbitals, made orthogonal by Löwdin's method, and our own script averages over energy, so counts and shares are approximate.", "A shell's centre is the mean energy of the middle 80% of its filled states, over all its element's atoms, and its marks are the means around their 10% and 90% points. Its count includes its share of the bonds, so a formally empty shell has one too.", "Energies are from the Fermi level, and states are counted down to −17 eV. A shell may have gaps between its marks, so its centre is a mean and needn't be a level. Weight in a distant band can pull a mark far out, and the centre too.", "Densities of states are of both spins, and are converged to about 5%, except beside narrow peaks and in dips. Those at the Fermi level are averaged over about 0.1 eV, so beside a steep edge they take in its tail.", "The rest of the states lies in shells that aren't named, such as most elements' outer s, or in no orbital, as between the atoms. Most metals' empty p shells aren't projected on, so their neighbours' counts and shares take in part of that weight."], "structure": {"cell": {"a": 3.663, "c": 28.518}, "sites": [["Ti", "4e", 0, 0, 0.1777], ["Ti", "4f", 0, 0.5, 0.0741], ["Ga", "2a", 0, 0, 0], ["Ge", "2b", 0, 0, 0.5], ["Ge", "2c", 0, 0.5, 0.25], ["Ge", "2d", 0, 0.5, 0.75], ["Ge", "4e", 0, 0, 0.3455], ["Ge", "4f", 0, 0.5, 0.5915]], "relaxed_in": "r²SCAN", "starting_structure": "a calculated one, made by putting other elements into a structure from the Materials Project or the Crystallography Open Database and relaxing it with the learned potential PET-OMat"}, "values": {"filled_shells": {"Ti 3d": {"electrons_per_atom": 3.1, "centre_eV": -2.01, "lower_mark_eV": -5.9, "upper_mark_eV": -0.4}, "Ga 4s": {"electrons_per_atom": 1.1, "centre_eV": -6.74, "lower_mark_eV": -11.3, "upper_mark_eV": -2.5}, "Ga 4p": {"electrons_per_atom": 2.2, "centre_eV": -4.46, "lower_mark_eV": -10.7, "upper_mark_eV": -1.0}, "Ge 4s": {"electrons_per_atom": 1.4, "centre_eV": -8.96, "lower_mark_eV": -12.1, "upper_mark_eV": -3.8}, "Ge 4p": {"electrons_per_atom": 2.8, "centre_eV": -3.93, "lower_mark_eV": -9.2, "upper_mark_eV": -1.4}}, "states_at_the_fermi_level_per_eV_per_atom": 0.21, "mean_states_per_eV_per_atom_in_ranges_from_the_fermi_level": {"−1.5 to 0 eV": 0.44, "−0.3 to 0 eV": 0.29, "0 to 0.3 eV": 0.21, "0 to 1.5 eV": 0.53}, "shares_at_the_fermi_level_percent": {"Ti 3d": 75, "Ge 4p": 18, "Ga 4p": 3, "Ge 4s": 2, "the rest": 2}, "states_at_the_fermi_level_per_eV_per_atom_of_its_element": {"Ti 3d": 0.48, "Ga 4s": 0.006, "Ga 4p": 0.065, "Ge 4s": 0.006, "Ge 4p": 0.067}}, "ground_state": {"method": "r²SCAN", "program": "our DFT code", "energy_above_hull_meV_per_atom": 13, "magnetic_order": "none"}, "notes_on_the_results": {"notes": ["Within 1.5 eV of the Fermi level the density of states, per eV and atom and averaged over about 0.1 eV, is highest (0.98) at the upper end of that range. Within 1.5 eV of the Fermi level it is lowest (0.19) at +0.10 eV."]}, "run_times": {"this_property": ["Our DFT code, r²SCAN single point with density of states (12 atoms, 10×10×10 k-mesh, 18×18×18 k-mesh for the density of states): 95 s on 16 vCPUs (AMD EPYC)."]}}